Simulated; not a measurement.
{"formula": "V2GeC", "space_group": "P6_3/mmc", "property": "the elastic constants, and the bulk, shear and Young's moduli", "method": {"name": "small strains, starting from the crystal as relaxed in revTPSS", "program": "VASP 6.6.1", "run_in": "revTPSS", "as_run": ["VASP strained the relaxed crystal, in revTPSS."], "in_general": "The cell is strained slightly along each independent direction, its atoms are relaxed, and the elastic constants are read from the stresses, in the ground state's own method and magnetic order. The moduli are Hill's means for a dense polycrystal at 0 K. They say how a perfect crystal gives at first, and nothing of when it yields or breaks. Our DFT code, VASP or ABINIT gives the forces and stresses, and our own scripts fit the constants to them. Outside our DFT code they also relax the atoms, and they correct VASP's stress for its cutoff."}, "notes": ["VASP strained the relaxed crystal, in revTPSS."], "structure": {"cell": {"a": 2.977, "c": 12.09}, "sites": [["V", "4f", "1/3", "2/3", 0.5888], ["Ge", "2c", "1/3", "2/3", 0.25], ["C", "2a", 0, 0, 0]], "relaxed_in": "revTPSS", "starting_structure": "a calculated one from the Materials Project"}, "values": {"bulk_modulus_in_GPa": 199, "shear_modulus_in_GPa": 112, "Young's_modulus_in_GPa": 283}, "notes_on_the_results": {"notes": ["Elastic constants in GPa (atoms relaxed under strains of about 2%, x along a and y in the plane of a and b): C₁₁ = 309, C₁₂ = 132, C₁₃ = 150, C₃₃ = 309, C₄₄ = 169.", "A polycrystal, by Hill's mean: bulk modulus 199 GPa, shear modulus 112 GPa, Young's modulus 283 GPa, Poisson's ratio 0.26."]}, "run_times": {"this_calculation": ["The learned potential PET-OMat, finite-difference Hessian to precondition DFT's relaxation, 4 runs (8 atoms): 15 to 17 s each on 4 vCPUs (AMD EPYC), summing to 63 s.", "VASP, revTPSS relaxation in a fixed cell for the elastic constants, 2 runs (8 atoms, 3,174 k-points, 3 steps): 9.2 to 13 min each on 16 vCPUs (Intel Xeon).", "VASP, revTPSS relaxation in a fixed cell for the elastic constants, 2 runs (8 atoms, 3,174 k-points): 44 min (4 steps) and 1.9 h (6 steps) on 32 vCPUs (AMD EPYC).", "Together these used 90 vCPU-hours."]}}